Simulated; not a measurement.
{"formula": "Na3LaCe2Se6", "space_group": "C2/m", "property": "magnetic ground state among collinear orders", "method": {"name": "r²SCAN+rVV10", "program": "dft", "known_error": "On compounds of Ce, Yb and the actinides in our tests, it told rightly whether a magnet has a net moment or is an antiferromagnet in 29 of 41, and gave moments to 30 of 43 that have no magnetic order. Its competing phases and elements may have used any of our builds. Put on one zero, their energies agreed within 0.13 meV per atom in nine of ten, but about one magnetic run in fifty ended in another state."}, "notes": ["The moments are spins alone, and a site's is that within a sphere whose radius is about 0.4 of its atom's shortest bond.", "r²SCAN leaves the 4f electron of trivalent Ce at the Fermi level, which can make an insulator a metal. A partly filled 4f shell has several states in r²SCAN, and a calculation can end in one that is up to 0.1 eV per atom above the lowest.", "The moment on Ce is the spin alone, without the orbital moment, which opposes the spin and is usually larger."], "caution": "Some of these results are doubtful; see the notes after them.", "values": {"magnetic_order": "antiferromagnetic", "kind_of_order_is_decided_in_this_method": false, "net_moment_μB_per_formula_unit": 0.0, "site_moments_μB": {"Ce": [1.01, -1.01]}, "list_of_orders": [{"order": "the ground state's order (spins opposed in all of the Ce–Ce pairs at 4.32 Å and half at 7.28 Å)", "energy_meV_per_magnetic_atom": -0.4}, {"order": "spins opposed in 2/3 of the Ce–Ce pairs at 4.32 Å and half at 7.28 Å", "energy_meV_per_magnetic_atom": -0.1}, {"order": "spins opposed in none of the Ce–Ce pairs at 4.32 Å and all at 7.28 Å", "energy_meV_per_magnetic_atom": 0.0}, {"order": "parallel spins", "energy_meV_per_magnetic_atom": 0}]}, "structure": {"cell": {"a": 7.479, "b": 12.954, "c": 7.28, "beta": 110.03}, "sites": [["Na", "2a", 0, 0, 0], ["Na", "4g", 0, 0.3332, 0], ["La", "2d", 0, 0.5, 0.5], ["Ce", "4h", 0, 0.1667, 0.5], ["Se", "4i", 0.2444, 0, 0.7413], ["Se", "8j", 0.2483, 0.332, 0.7407]], "relaxed_in": "r²SCAN+rVV10", "starting_structure": "a calculated one from the Alexandria database"}, "ground_state": {"method": "r²SCAN+rVV10", "program": "dft", "energy_above_hull_meV_per_atom": 0}, "notes_on_the_results": {"notes": ["By their coarse meshes of k-points, the list's energies can be several meV off.", "The lowest orders that were compared lie within 1 meV per magnetic atom of each other, so in this method the crystal would order only below about 10 K, if at all, unless other pairs of spins couple more strongly.", "The magnetic order is undecided, since the lowest states are too close to rank with confidence. One of them has a net moment of 2.0 μB per formula unit, and the values are for another. Spins are opposed in all of the Ce–Ce pairs at 4.32 Å. The spins form alternating (010) layers, 2.2 to 4.3 Å apart.", "This is the lowest state found from 13 collinear starts. The list's distances and energies, per Ce, are from rougher runs with fewer k-points, on the structure relaxed from parallel spins. With the full k-points, and relaxed only where that promised a gain, this state lies 0.4 meV per Ce below parallel spins. Relaxing this order promised next to no gain, so its structure is the one to which the parallel start relaxed. The gap depends on the order: in r²SCAN+rVV10 and on the same k-points, another state, with a net moment of 2.0 μB per formula unit, has a gap that is 0.11 eV narrower. The list leaves out further states, from 0.0 up.", "Beside the open 4f shell of trivalent Ce, the gap in r²SCAN+rVV10 usually opens at the 4f levels, and one of this size was typically a third of HSE06's in our tests."]}}